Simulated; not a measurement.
{"formula": "ScAgAl2", "space_group": "Pnma", "property": "optical response and colour of a metal", "method": {"name": "r²SCAN", "program": "dft", "known_error": "In our tests on 21 metals, its reflectance near 633 nm missed the measured one by 4 percentage points in the median, but by 19 to 28 in copper, TiN and AuAl₂, and in an earlier test by 38 in VN."}, "notes": ["The spectrum is that of independent particles, without local fields or spin–orbit coupling. The free electrons' damping isn't calculated, but taken as 0.1 eV. The transitions between bands are smeared by 0.1 eV, and their lifetimes, which would smooth peaks and dips, are left out.", "A reflectance is a flat surface's at normal incidence, and the colour is that of its mirror reflection in daylight. They and ε are means over polarisations. The film is free-standing and has that mean ε, and the sunlight is AM1.5G. The sphere is far smaller than the wavelength, and a value for a range is a mean over photon energy.", "r²SCAN puts the filled d bands of Ag too high, so any transitions from them begin too low, in a true metal by some tenths of an eV."], "caution": "Some of these results are doubtful; see the notes after them.", "values": {"unscreened_plasma_energy_of_free_electrons_eV": null, "polarisation_of_plasmon_and_onset": "none, as they are those of the mean ε", "lowest_plasmon_eV": null, "interband_onset_eV": null, "reflectance_percent": {"450 nm": 57, "550 nm": 61, "633 nm": 60, "650 nm": 60}, "permittivity_at_633_nm": {"ε1": -0.01, "ε2": 30}, "interband_ε2": {"0.5 eV": 50, "0.75 eV": 36, "1 eV": 41, "1.25 eV": 40, "1.5 eV": 37, "2 eV": 30, "3 eV": 14, "5 eV": 9.3}, "plasmonic_quality_−ε1/ε2_at_633_nm": 0.0, "colour_CIELAB": {"L*": 82, "a*": -2, "b*": 3, "C*": 4}, "sunlight_absorbed_by_an_opaque_piece_percent": 40, "daylight_through_a_10_nm_film_percent": 16, "width_of_hyperbolic_range_eV": 0.0, "absorption_of_a_small_sphere_in_water_um2_per_um3": {"400 to 700 nm": 13, "700 to 1350 nm": 3.3}, "mean_interband_ε2_from_800_to_2500_nm": 40}, "structure": {"cell": {"a": 6.662, "b": 4.278, "c": 10.069}, "sites": [["Sc", "4c", 0.2247, 0.25, 0.1766], ["Ag", "4c", 0.4476, 0.25, 0.9072], ["Al", "4c", 0.071, 0.25, 0.8361], ["Al", "4c", 0.299, 0.25, 0.4657]], "relaxed_in": "r²SCAN", "starting_structure": "a calculated one from the Alexandria database"}, "ground_state": {"method": "r²SCAN", "program": "dft", "energy_above_hull_meV_per_atom": 20, "magnetic_order": "none"}, "notes_on_the_results": {"notes": ["In this method it is a semimetal, whose few free carriers depend on how the Fermi level is smeared. Their plasma energy comes out about 1.4 eV (1.4 along a, 1.7 along b and 1.2 along c), which is too rough to count as a value, and the plasmon gets none either.", "The mean ε₂ of the transitions between bands is already over 1 at 0.3 eV, the lowest energy that is looked at, so no onset is given.", "At 633 nm, by axis, ε is −1.6 + 26i along a, −0.14 + 26i along b and 1.7 + 38i along c. Depending on the polarisation, it reflects 59% along a, 58% along b and 63% along c, a contrast of 5 points.", "The absorption of a small sphere of it in water has no strong, clear peak between 0.5 and 5 eV, but rises to 55 μm² per μm³ by 5 eV. The sphere's plasmon needs ε₁ near −3.5 and a small ε₂.", "From 1.53 eV to 1.98 eV, ε₁ is negative for one polarisation and positive for another, and that is the widest of several such stretches. But to count as hyperbolic it has to be larger in size than ε₂ in both, and no such range is 0.05 eV wide. Within that stretch it comes nearest at 1.84 eV, where ε is −2.7 + 29i along a, 2.2 + 28i along b and 5.0 + 37i along c."]}, "run_times": {"this_property": ["r²SCAN single point with independent-particle optics (16 atoms, 210 k-points, 105-point k-mesh for the optics, 177 bands, k·p interpolation between the k-points): 1.8 min on 4 vCPUs (AMD EPYC)."]}}